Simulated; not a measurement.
{"formula": "Au2Sn2Sb", "space_group": "Cc", "property": "Bader charges", "method": {"name": "r²SCAN+rVV10, with Bader's analysis of the density", "program": "our DFT code", "known_error": "In our tests on over 100 crystals, our DFT code's and VASP's mean charges of an element differed by 0.01 e in the median, and by about 0.3 e at most, in perchlorates, where our DFT code's match a calculation with all the electrons."}, "notes": ["Sites are numbered by element in the order of the structure's list, and are given only where an element's atoms differ by 0.05 e or more.", "A Bader charge is not an oxidation state: in a salt it's usually smaller, and in an alloy it also counts how the atoms share the space.", "Our own script averages the atoms' charges, and gives any maximum of the density on a bond between two like atoms of a non-metal or metalloid to those atoms.", "Electrons between the atoms, as in an electride, count as an atom's unless the density has a maximum there.", "The values leave out spin–orbit coupling."], "structure": {"cell": {"a": 11.238, "b": 7.472, "c": 6.881, "beta": 121.25}, "sites": [["Au", "4a", 0, 0.2417, 0], ["Au", "4a", 0.1757, 0.2542, 0.7851], ["Sn", "4a", 0.0796, 0.4255, 0.3864], ["Sn", "4a", 0.4174, 0.4241, 0.0745], ["Sb", "4a", 0.2623, 0.0688, 0.2065]], "relaxed_in": "r²SCAN+rVV10", "starting_structure": "a calculated one from the Alexandria database"}, "values": {"mean_charges_e": {"Au": -0.8, "Sn": 0.63, "Sb": 0.34}, "charges_of_unlike_sites_e": {"Sn1": 0.66, "Sn2": 0.6}, "mean_basin_volumes_Å3": {"Au": 24.7, "Sn": 23.8, "Sb": 26.4}}, "ground_state": {"method": "r²SCAN+rVV10", "program": "our DFT code", "energy_above_hull_meV_per_atom": 94, "magnetic_order": "none"}, "run_times": {"this_property": ["Our DFT code, r²SCAN+rVV10 single point with Bader charges (10 atoms, 392 k-points): 64 s on 16 vCPUs (Intel Xeon)."]}}